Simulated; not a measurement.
{"material": "amorphous La₆₉Hf₂₆Zr₅ oxide", "nominal_atomic_percent": {"Hf": 9.79, "La": 25.99, "O": 62.34, "Zr": 1.88}, "how_its_cells_were_made": "The learned potential PET-MAD-S 1.6 cooled 6 melts of about 100 atoms (starting temperature 4400 to 4500 K) at 96 to 99 K/ps, with its pressure corrected to DFT's, to 45% of their starting temperature, and then to 300 K in a few ps. VASP, in r²SCAN+rVV10 without spin, then relaxed each glass's atoms and volume at 0 K. Springs kept the hot anions from pairing. So fast a quench leaves more disorder than a real glass has, and the composition may really crystallise or unmix.", "cells": 6, "density": {"method": "The volume that VASP's r²SCAN+rVV10 gave after the learned potential's quench.", "known_error": "It was 4% from the measured density (root mean square) in 45 oxide glasses and dense films.", "g_per_cm3": 6.96}, "thermal_conductivity": {"method": "Calculated by the harmonic theory of Allen and Feldman, in r²SCAN+rVV10 without spin, by our plane-wave PAW DFT code. That relaxed each cell's atoms again at its volume, to 0.003 eV/Å, and found its force constants by perturbation theory, at 500 eV and Γ. They were interpolated to 4×4×4 wavevectors, with the long-ranged forces of the Born charges. A mode's diffusivity sums its couplings to the others by the heat flux, and we gave that sum's delta function a Gaussian's standard deviation of 0.85 to 0.9 meV, which is four spacings of the lower half of the modes. The modes have Bose–Einstein statistics, and the structure is frozen at every temperature. Anharmonicity, the long free paths of sound waves, any electrons' heat and a film's interfaces are left out.", "known_error": "It usually reads low, and it failed its check on films. For about 55 bulk oxide glasses at room temperature, it gave a median 0.8 of the measured value, and 0.65 to 1.1 for eight in ten. About a quarter of those were measured as diffusivities, which we multiplied by our own heat capacities. For 19 oxide and nitride films the median was 0.8 too, but that range was 0.5 to 1.6, and it predicted the changes between one laboratory's films no better than assuming none. In–Zn and In–Ga–Zn oxides read 0.45 to 0.75, and no oxide of Hf or Zr could be checked. Other temperatures are nearly unchecked, and the cold values can be much lower still, as Si₃N₄'s was at 100 K.", "numerical_tests": "In tests on three to fourteen oxide cells each, other k-points, a higher cutoff or HSE06 moved the value at 300 K by under 2%. Twice the atoms moved Al₂O₃'s by 2%, and SiO₂'s by −1 ± 8%. VASP's force constants, with our own sum, agreed within 3% in two cells.", "cautions": ["Some of these results are doubtful; see the notes after them."], "at_300_k_w_per_m_k": 0.737, "its_standard_error_over_the_cells": 0.01, "by_cell_at_300_k_w_per_m_k": {"1": 0.704, "2": 0.747, "3": 0.72, "4": 0.712, "5": 0.77, "6": 0.769}, "thermal_diffusivity_at_300_k_mm2_per_s": 0.335, "by_temperature_w_per_m_k": {"100 K": 0.415, "150 K": 0.548, "200 K": 0.638, "250 K": 0.697, "300 K": 0.737, "400 K": 0.784, "500 K": 0.808, "600 K": 0.822}, "notes_on_the_results": {"cautions": ["In cell 3, the Bragg reflections are near or over our limit for a glass, so there may be some crystalline order."]}}, "minimum_thermal_conductivity": {"method": "Cahill and Pohl's formula, for comparison, with the speeds of sound from Voigt's averages of VASP's r²SCAN+rVV10 elastic constants. For those a learned potential proposed how the ions follow a strain.", "known_error": "For about 75 oxides and nitrides, the value at 300 K was a median 1.0 times the measured one, and 0.7 to 1.6 for eight in ten. Such cells' Young's moduli average about a fifth under the measured ones, so the speeds are probably a tenth low.", "longitudinal_and_transverse_speeds_km_per_s": [4.57, 2.31], "at_300_k_w_per_m_k": 0.75, "at_high_temperature_w_per_m_k": 0.82}, "thermodynamics": {"method": "Our harmonic sums over the same r²SCAN+rVV10 modes of our DFT code, at constant volume.", "known_error": "They weren't checked against measurements. They leave out anharmonicity, expansion, the glass transition and the configurational entropy.", "heat_capacity_j_per_g_k": {"100 K": 0.155, "150 K": 0.22, "200 K": 0.264, "250 K": 0.295, "300 K": 0.316, "400 K": 0.341, "500 K": 0.354, "600 K": 0.362}, "vibrational_entropy_at_300_k_j_per_k_and_mole_of_atoms": 24.7, "zero_point_energy_mev_per_atom": 54.1}, "vibrations": {"method": "Our sums over the same harmonic r²SCAN+rVV10 modes and Allen–Feldman diffusivities of our DFT code, with the cells pooled. A participation ratio is 1 where all atoms share a mode's energy equally.", "known_error": "They weren't checked against measurements. In four cells of various glasses, VASP's wavenumbers agreed within about 5 cm⁻¹ (root mean square). So small a cell describes the lowest band poorly, and overstates a localised mode's participation ratio.", "columns": ["per cent of the modes", "their mean diffusivity in mm²/s", "per cent of the conductivity at 300 K", "their mean participation ratio at Γ", "per cent of the infrared intensity at Γ, by the Born charges of every cell"], "by_wavenumber_per_cm": {"0 to 50": [3.0, 0.702, 7.5, 0.21, 0.3], "50 to 100": [11.6, 0.458, 18.9, 0.27, 1.8], "100 to 150": [12.7, 0.394, 17.5, 0.3, 4.1], "150 to 200": [10.6, 0.3, 10.8, 0.36, 6.9], "200 to 250": [9.5, 0.228, 7.1, 0.39, 13.0], "250 to 300": [9.2, 0.281, 8.1, 0.35, 23.7], "300 to 350": [8.9, 0.31, 8.2, 0.33, 19.3], "350 to 400": [7.6, 0.3, 6.4, 0.33, 10.8], "400 to 450": [6.4, 0.278, 4.6, 0.28, 5.6], "450 to 500": [5.7, 0.283, 3.9, 0.28, 5.2], "500 to 550": [5.3, 0.3, 3.5, 0.29, 4.4], "550 to 600": [3.9, 0.299, 2.4, 0.26, 2.3], "600 to 650": [2.0, 0.265, 0.9, 0.21, 1.2], "650 to 700": [2.3, 0.065, 0.2, 0.11, 0.8], "700 to 750": [1.2, 0.029, 0.0, 0.06, 0.6], "750 to 800": [0.2, 0.007, 0.0, 0.04, 0.1]}}, "dielectric_response": {"method": "Perturbation theory in r²SCAN+rVV10 by our DFT code, on a shifted 2×2×2 mesh, with the ions' part from the harmonic modes at Γ. One soft mode can dominate that part in a cell, so these are medians over every cell.", "known_error": "These weren't themselves checked against measurements. In 356 oxide cells both constants were a median 2% above those of a method in VASP, whose static constant erred by about 25% against measured oxides. That one was 1.6 to 1.8 times too high for five of nine films with much La or Zr, and only 0.4 to 0.6 of the four highest measured constants, those of Nb₂O₅, SrTa₂O₆, LaLuO₃ and a bismuth borate.", "electronic_dielectric_constant": 4.29, "static_dielectric_constant": 25.4, "mean_born_charges_e": {"Hf": 4.69, "La": 4.13, "O": -2.6, "Zr": 4.91}}, "run_times": ["r²SCAN+rVV10 relaxation, perturbation theory with a field and Allen–Feldman sums in our DFT code, 6 runs (98 to 101 atoms): 685 to 919 s each on 16 vCPUs (AMD EPYC)."]}